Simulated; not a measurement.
{"formula": "BaReN3", "space_group": "C2/c", "property": "orbital make-up of the electronic states", "method": {"name": "r²SCAN, with Löwdin's projections of the states", "program": "our DFT code", "known_error": "In our tests on 61 crystals, our DFT code and VASP agreed within 0.05 eV on a centre and 1 point on a share nine times in ten, but another choice of orbitals often changes a share by 10 to 60% of itself, and typically moves a centre by 0.1 eV, or by 0.3 for an early metal's d and 0.7 for a metal's p."}, "notes": ["Our DFT code projects the states on free atoms' orbitals, made orthogonal by Löwdin's method, and our own script averages over energy, so counts and shares are approximate.", "A shell's centre is the mean energy of the middle 80% of its filled states, over all its element's atoms, and its marks are the means around their 10% and 90% points. Its count includes its share of the bonds, so a formally empty shell has one too.", "What a shell has below the lowest energy that is counted, as in the 2s bands of N, O and F, is left out, so its count can be short.", "Energies are from the valence-band top, and states are counted down to −12 eV, or −17 for Ba 5p. A shell may have gaps between its marks, so its centre is a mean and needn't be a level. Weight in a distant band can pull a mark far out, and the centre too.", "The shares of the highest filled and the lowest empty state are means over any states that are degenerate with them. Those within 0.3 eV can differ, since a flatter band nearby can outweigh that state.", "The rest of the states lies in shells that aren't named, such as most elements' outer s, or in no orbital, as between the atoms. Most metals' empty p shells aren't projected on, so their neighbours' counts and shares take in part of that weight.", "The empty d shell of Ba is projected on for the shares, and not for the counts.", "The d shell of Ba is wide enough to take in part of the neighbours' states, so its weight in the filled states can be too high.", "These states are calculated without spin–orbit coupling, which would split Ba 5p and Re 5d.", "The remaining notes are on the crystal's structure and ground state.", "The gap in r²SCAN is typically 20 to 30% too narrow, by our tests."], "structure": {"cell": {"a": 11.133, "b": 11.326, "c": 6.121, "beta": 102.34}, "sites": [["Ba", "4e", 0, 0.0996, 0.25], ["Ba", "4e", 0, 0.6732, 0.25], ["Re", "8f", 0.2127, 0.4172, 0.261], ["N", "8f", 0.128, 0.1071, 0.6798], ["N", "8f", 0.1381, 0.2849, 0.1819], ["N", "8f", 0.1615, 0.4805, 0.5149]], "relaxed_in": "r²SCAN", "starting_structure": "a calculated one from the Materials Project"}, "values": {"filled_shells": {"Ba 5p": {"electrons_per_atom": 6.0, "centre_eV": -11.38, "lower_mark_eV": -12.6, "upper_mark_eV": -10.4}, "Re 5d": {"electrons_per_atom": 4.4, "centre_eV": -4.14, "lower_mark_eV": -5.8, "upper_mark_eV": -2.6}, "N 2p": {"electrons_per_atom": 4.2, "centre_eV": -2.35, "lower_mark_eV": -5.1, "upper_mark_eV": -0.3}}, "shares_within_0.3_eV_of_the_valence_band_top_percent": {"N 2p": 91, "Ba 5d": 4, "Re 5d": 1, "the rest": 4}, "shares_within_0.3_eV_of_the_conduction_band_bottom_percent": {"Re 5d": 46, "N 2p": 41, "Ba 5d": 7, "the rest": 7}, "shares_of_the_highest_filled_state_percent": {"N 2p": 93, "Ba 5d": 2, "Re 5d": 1, "the rest": 4}, "shares_of_the_lowest_empty_state_percent": {"Re 5d": 50, "N 2p": 38, "Ba 5d": 3, "the rest": 10}}, "ground_state": {"method": "r²SCAN", "program": "our DFT code", "energy_above_hull_meV_per_atom": 20, "magnetic_order": "none"}, "notes_on_the_results": {"notes": ["The highest energy at which Ba 5p holds most of the states is −10.78 eV, and the next band begins 5.15 eV above that.", "The remaining notes are on the crystal's structure and ground state.", "The crystal lies 20 meV per atom above another structure of this formula, one from our own calculations in space group Pbcm."]}, "run_times": {"this_property": ["Our DFT code, r²SCAN single point with density of states, 2 runs (20 atoms, 80 k-points, 490-point k-mesh for the density of states): 68 to 73 s each on 16 vCPUs (Intel Xeon).", "Of these, the runs added for the analysis of the shells (methods run: r²SCAN) used 19 vCPU-minutes.", "Of these, the runs added for the analysis of the band edges (methods run: r²SCAN) used 18 vCPU-minutes.", "A calculation may also rest on runs that weren't added for it."]}}